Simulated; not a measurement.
{"formula": "WMo2Te2Se4", "space_group": "P3m1", "property": "relaxed structure and formation energy", "method": {"name": "r²SCAN+rVV10", "program": "our DFT code", "known_error": "On layered crystals in our tests, it missed measured formation enthalpies by 0.08 eV per atom and volumes by 1.9% on average. Its competing phases and elements may have used any of our builds. Put on one zero, their energies agreed within 0.13 meV per atom in nine of ten, but about one magnetic run in fifty ended in another state."}, "notes": ["A learned potential took the relaxation's first steps, and DFT finished it. No distortion of lower symmetry was looked for, except any that an order of spins or orbitals brings, so the crystal may be unstable against one.", "The values with spin–orbit coupling rest on a further run, with no atom moved. All the others leave it out. In our tests on six compounds, our DFT code and VASP differed by 0.01 eV per atom on average in the coupling's effect on the formation energy.", "The hull is built from a list of measured and predicted phases of these elements, in the same method. Most of those were relaxed by a learned potential and then loosely by DFT, which in a few left the potential's cell as it was.", "In our tests the cohesive energies of 22 transition metals missed by 0.4 eV per atom on average, and a compound carries its elements' errors in proportion.", "A label such as Mo1 counts that element's sites, in the structure's order.", "The formation energy is relative to bcc W, bcc Mo, trigonal Te and trigonal Se.", "Without spin–orbit coupling, a narrow gap in r²SCAN+rVV10 of a compound of Sb, Te, Hg or Tl can be too wide as well as too narrow."], "caution": "Some of these results are doubtful; see the notes after them.", "values": {"formation_energy_eV_per_atom": -0.52, "energy_above_hull_meV_per_atom": 39, "cohesive_energy_eV_per_atom": 4.54, "band_gap_eV": 0.63, "gap_is_direct": false, "least_direct_gap_eV": 0.69, "density_g_per_cm3": 7.64, "volume_Å3_per_atom": 22.88, "magnetic_order": "none", "formation_energy_with_spin_orbit_eV_per_atom": -0.508, "band_gap_with_spin_orbit_eV": 0.57, "least_direct_gap_with_spin_orbit_eV": 0.57, "dimensions_of_bonding": 2, "is_polar": true, "nearest_neighbours_Å": {"Mo–Se": 2.54, "W–Se": 2.55, "Mo–Te": 2.69}, "neighbours": {"W": "6 Se at 2.55 Å and 6 W at 3.38 Å [WSe₆ trigonal prism]", "Mo1": "6 Se at 2.54 Å and 6 Mo at 3.38 Å [MoSe₆ trigonal prism]", "Mo2": "6 Te at 2.69 Å and 6 Mo at 3.38 Å [MoTe₆ trigonal prism]", "Te1 and Te2": "3 Mo at 2.69 Å", "Se1 and Se4": "3 W at 2.55 Å", "Se2 and Se3": "3 Mo at 2.54 Å"}, "lowest_mixture_of_other_formulas": [{"formula": "WMoSe4", "space_group": "P-6m2", "share_of_atoms": 0.667, "formation_energy_eV_per_atom": -0.685, "structure_is_from": "the Materials Project"}, {"formula": "MoTe2", "space_group": "P6_3/mmc", "share_of_atoms": 0.333, "formation_energy_eV_per_atom": -0.306, "structure_is_from": "the Materials Project"}], "energy_above_that_mixture_meV_per_atom": 39}, "structure": {"cell": {"a": 3.375, "c": 20.874}, "sites": [["W", "1a", 0, 0, 0], ["Mo", "1a", 0, 0, 0.3411], ["Mo", "1b", "1/3", "2/3", 0.67], ["Te", "1a", 0, 0, 0.5809], ["Te", "1a", 0, 0, 0.759], ["Se", "1b", "1/3", "2/3", 0.0785], ["Se", "1b", "1/3", "2/3", 0.2628], ["Se", "1b", "1/3", "2/3", 0.4194], ["Se", "1b", "1/3", "2/3", 0.9214]], "relaxed_in": "r²SCAN+rVV10", "before_relaxation": {"source": "a calculated one from the Alexandria database", "space_group": "P3m1", "cell": {"a": 3.395, "c": 22.323}, "sites": [["W", "1a", 0, 0, 0], ["Mo", "1a", 0, 0, 0.3456], ["Mo", "1b", "1/3", "2/3", 0.6715], ["Te", "1a", 0, 0, 0.5875], ["Te", "1a", 0, 0, 0.7554], ["Se", "1b", "1/3", "2/3", 0.0742], ["Se", "1b", "1/3", "2/3", 0.2717], ["Se", "1b", "1/3", "2/3", 0.4195], ["Se", "1b", "1/3", "2/3", 0.9258]]}}, "notes_on_the_results": {"notes": ["With a gap as narrow as this crystal's, r²SCAN+rVV10 can put the wrong valley lowest, as it does in Ge.", "In a separate calculation of its elastic constants at 0 K, a strain lowered the structure's energy, so it came out mechanically unstable. These values are for it undistorted.", "Through its 6 Se, W shares edges with 6 W. Through its 6 Se, Mo1 shares edges with 6 Mo. Through its 6 Te, Mo2 shares edges with 6 Mo.", "The strongest bonds, judged by their lengths, form layers, and the shortest contact between those is Se–Se at 3.85 Å.", "Another structure of this formula, one from the Materials Project in space group P3m1 too but with its atoms arranged differently, lies 17 meV per atom above the crystal.", "No moments survive from a start with parallel spins.", "The band gap is indirect, from L to K. The least direct gap lies at H."]}, "run_times": {"relaxation_and_ground_state": ["The learned potential PET-MAD, first guess at the structure, which DFT may not use (9 atoms): 15 s on 4 vCPUs (Intel Xeon).", "Our DFT code, r²SCAN+rVV10 single point, 3 runs (9 atoms): from 12 s (144 k-points) to 22 s (288 k-points) on 4 vCPUs (AMD EPYC), summing to 53 s.", "Our DFT code, r²SCAN+rVV10 relaxation, 3 runs (9 atoms): from 7 s (144 k-points, 2 steps) to 16 s (144 k-points, 7 steps) on 16 vCPUs (AMD EPYC), summing to 33 s.", "Our DFT code, r²SCAN+rVV10 single point with band energies (9 atoms, 144 k-points, bands at 102 k-points): 12 s on 16 vCPUs (AMD EPYC).", "Our DFT code, r²SCAN+rVV10 single point with band energies (9 atoms, 144 k-points, bands at 25 k-points): 19 s on 4 vCPUs (AMD EPYC).", "Our DFT code, r²SCAN+rVV10+SOC single point with band energies (9 atoms, 144 k-points, bands at 12 k-points): 17 s on 16 vCPUs (AMD EPYC).", "Together these used 22 vCPU-minutes."]}}